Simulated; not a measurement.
{"formula": "CsRb3Ag2Sb2", "space_group": "Pm", "property": "band gap under pressure", "method": {"name": "r²SCAN+rVV10, from cells of slightly less and more volume with the shape and atoms relaxed, at 0 K", "program": "dft", "known_error": "In our tests of r²SCAN on nine mostly stiff crystals without moments, the gap's dE/d ln V was on average 1.0 eV from the measured one and its dE/dP 7 meV per GPa, though a soft crystal's error per GPa can be many times that."}, "notes": ["The slopes leave out spin–orbit coupling, which can change them.", "The remaining notes are on the crystal's structure and ground state.", "The gap in r²SCAN+rVV10 is typically 20 to 30% too narrow, by our tests."], "caution": "Some of these results are doubtful; see the notes after them.", "values": {"gap_slope_with_pressure_meV_per_GPa": -11.1, "gap_slope_with_log_volume_eV": 0.2, "least_direct_gap_slope_with_log_volume_eV": 0.17, "hydrostatic_bulk_modulus_GPa": 18.2}, "structure": {"cell": {"a": 6.72, "b": 6.499, "c": 7.206, "beta": 105.5}, "sites": [["Cs", "1a", 0, 0, 0], ["Rb", "1a", 0.3521, 0, 0.6722], ["Rb", "1b", 0.0716, 0.5, 0.3492], ["Rb", "1b", 0.7258, 0.5, 0.6805], ["Ag", "2c", 0.5415, 0.2506, 0.1774], ["Sb", "1a", 0.7826, 0, 0.441], ["Sb", "1b", 0.296, 0.5, 0.9161]], "relaxed_in": "r²SCAN+rVV10", "starting_structure": "a calculated one from the Open Quantum Materials Database"}, "ground_state": {"method": "r²SCAN+rVV10", "program": "dft", "energy_above_hull_meV_per_atom": 5, "band_gap_eV": 1.39, "band_gap_with_spin_orbit_eV": 1.37, "magnetic_order": "none"}, "notes_on_the_results": {"notes": ["With 2% less and more volume (steps of 0.02 in ln V), and the shape and atoms relaxed, the pressure changes by +0.38 and −0.35 GPa, which is a bulk modulus of 18.2 GPa. Each 1% of volume changes a by 0.31%, b by 0.45% and c by 0.28%, and the angles too.", "The r²SCAN+rVV10 gap changes by −7 meV when squeezed and by +1 meV when stretched, so dE/d ln V is 0.20 eV and dE/dP is −11.1 meV per GPa. The two sides differ, so that slope is rough.", "The least direct gap changes by −6 meV when squeezed and by 0 meV when stretched, so its dE/d ln V is 0.17 eV and its dE/dP is −9.2 meV per GPa. The two sides differ, so that slope is rough.", "A slope of under 1 eV in the volume is within the method's error, so even its sign is unsure."]}, "run_times": {"this_property": ["r²SCAN+rVV10 relaxation in a fixed cell, 7 runs (8 atoms, 120 k-points): from 14 s (3 steps) to 34 s (4 steps) on 16 vCPUs (Intel Xeon), summing to 3.1 min.", "r²SCAN+rVV10 single point with band energies, 3 runs (8 atoms, 30 k-points, bands at 60 k-points): 10 to 13 s each on 16 vCPUs (Intel Xeon), summing to 35 s.", "Together these used 59 vCPU-minutes."]}}